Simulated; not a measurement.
{"formula": "CaAgScSe3", "space_group": "Cmcm", "property": "orbital make-up of the electronic states", "method": {"name": "r²SCAN, with Löwdin's projections of the states", "program": "our DFT code", "known_error": "In our tests on 61 crystals, our DFT code and VASP agreed within 0.05 eV on a centre and 1 point on a share nine times in ten, but another choice of orbitals often changes a share by 10 to 60% of itself, and typically moves a centre by 0.1 eV, or by 0.3 for an early metal's d and 0.7 for a metal's p."}, "notes": ["Our DFT code projects the states on free atoms' orbitals, made orthogonal by Löwdin's method, and our own script averages over energy, so counts and shares are approximate.", "A shell's centre is the mean energy of the middle 80% of its filled states, over all its element's atoms, and its marks are the means around their 10% and 90% points. Its count includes its share of the bonds, so a formally empty shell has one too.", "Energies are from the valence-band top, and states are counted down to −12 eV, or −17 for Sc 3d and Se 4p. A shell may have gaps between its marks, so its centre is a mean and needn't be a level. Weight in a distant band can pull a mark far out, and the centre too.", "The shares of the highest filled and the lowest empty state are means over any states that are degenerate with them. Those within 0.3 eV can differ, since a flatter band nearby can outweigh that state.", "The rest of the states lies in shells that aren't named, such as most elements' outer s, or in no orbital, as between the atoms. Most metals' empty p shells aren't projected on, so their neighbours' counts and shares take in part of that weight.", "The empty d shell of Ca is projected on for the shares, and not for the counts.", "The d shells of Ca and Sc are wide enough to take in part of the neighbours' states, so their weight in the filled states can be too high.", "These states are calculated without spin–orbit coupling, which would split Se 4p.", "The remaining notes are on the crystal's structure and ground state.", "r²SCAN puts Cu's and Ag's filled d levels too high, so such a compound's gap is typically 0.6 to 1.1 eV too narrow, and can close."], "structure": {"cell": {"a": 3.975, "b": 13.295, "c": 10.426}, "sites": [["Ag", "4c", 0, 0.4731, 0.25], ["Ca", "4c", 0, 0.7611, 0.25], ["Sc", "4a", 0, 0, 0], ["Se", "4c", 0, 0.0984, 0.25], ["Se", "8f", 0, 0.3609, 0.0511]], "relaxed_in": "r²SCAN", "starting_structure": "a calculated one from the Open Quantum Materials Database"}, "values": {"filled_shells": {"Ag 4d": {"electrons_per_atom": 9.7, "centre_eV": -4.39, "lower_mark_eV": -5.2, "upper_mark_eV": -1.9}, "Sc 3d": {"electrons_per_atom": 1.6, "centre_eV": null, "lower_mark_eV": null, "upper_mark_eV": -1.1}, "Se 4p": {"electrons_per_atom": 5.0, "centre_eV": -2.67, "lower_mark_eV": -4.9, "upper_mark_eV": -0.9}}, "shares_within_0.3_eV_of_the_valence_band_top_percent": {"Se 4p": 79, "Ag 4d": 13, "Ca 3d": 3, "Sc 3d": 3, "the rest": 2}, "shares_within_0.3_eV_of_the_conduction_band_bottom_percent": {"Sc 3d": 79, "Ca 3d": 8, "Se 4p": 6, "Ag 4d": 1, "the rest": 6}, "shares_of_the_highest_filled_state_percent": {"Se 4p": 84, "Ag 4d": 12, "Ca 3d": 2, "the rest": 2}, "shares_of_the_lowest_empty_state_percent": {"Sc 3d": 72, "Ca 3d": 12, "Se 4p": 4, "Ag 4d": 2, "the rest": 9}}, "ground_state": {"method": "r²SCAN", "program": "our DFT code", "energy_above_hull_meV_per_atom": 99, "magnetic_order": "none"}, "notes_on_the_results": {"notes": ["Part of Sc 3d lies far down, among the s bands, which pull its lower mark down to −8.1 eV, and can pull its centre too, which comes out at −2.63 eV, so neither is given as a value."]}, "run_times": {"this_property": ["Our DFT code, r²SCAN single point with density of states, 2 runs (12 atoms, 147 k-points, 1,350-point k-mesh for the density of states): 35 to 46 s each on 16 vCPUs (AMD EPYC).", "Of these, the runs added for the analysis of the shells (methods run: r²SCAN) used 9.3 vCPU-minutes.", "Of these, the runs added for the analysis of the band edges (methods run: r²SCAN) used 12 vCPU-minutes.", "A calculation may also rest on runs that weren't added for it."]}}